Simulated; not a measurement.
{"formula": "YFeF6", "space_group": "Fm-3m", "property": "refractive index and optical absorption", "method": {"name": "r²SCAN+U by independent particles, moved to HSE06's gap, without excitons, local fields, phonons or spin–orbit coupling", "program": "dft", "known_error": "We have no test on magnets, and in our tests on 54 other crystals with direct gaps over 1.2 eV, it missed the refractive index measured below the gap by 3% on average."}, "notes": ["In a magnet one shift for all transitions is crude, and those within an ion's own shell, which colour many such crystals, are missing.", "The onsets share the error of HSE06's gap. In our tests on 44 magnetic insulators of 3d metals, HSE06 missed the measured gap, mostly an edge of absorption, by 0.7 eV on average, and was usually too wide.", "The remaining notes are on the crystal's structure and ground state.", "In our tests on five chlorides and bromides, the gap in r²SCAN with a U was up to 1.5 eV too narrow. We have tested no fluoride, whose gap may be several eV too narrow.", "r²SCAN+U can choose the wrong magnetic order, or give one to a crystal that really has none."], "caution": "Some of these results are doubtful; see the notes after them.", "structure": {"cell": {"a": 8.215}, "sites": [["Y", "4a", 0, 0, 0], ["Fe", "4b", 0.5, 0.5, 0.5], ["F", "24e", 0.2644, 0, 0]], "relaxed_in": "r²SCAN+U (U = 2.5 eV on Fe)", "starting_structure": "a calculated one from the Alexandria database"}, "values": {"refractive_index_at_long_wavelengths": 1.42, "electronic_permittivity": 2.02, "refractive_index_at_589_nm": 1.43, "abbe_number": 53, "onset_of_direct_absorption_at_1_per_μm_eV": 5.74, "onset_above_band_gap_eV": 0.05, "onset_of_direct_absorption_at_10_per_μm_eV": 6.54, "direct_absorption_at_589_nm_per_μm": 0, "efficiency_of_an_ideal_solar_cell_0.5_μm_thick_by_direct_absorption_percent": 0.0}, "ground_state": {"method": "r²SCAN+U", "program": "dft", "energy_above_hull_meV_per_atom": 59, "magnetic_order": "antiferromagnetic"}, "notes_on_the_results": {"notes": ["Every transition is moved up by 1.35 eV, which makes the least direct gap 5.70 eV, as in HSE06. That is also its band gap, to within 0.02 eV.", "The transition across r²SCAN+U's least direct gap is forbidden or nearly so: its Kane energy 2|p|²/m is under 0.01 eV. No transition at that point up to 3.0 eV higher has a mean Kane energy of 1 eV.", "Some polarisation reaches 1 per μm at 5.73 eV, but from 5.79 to 6.18 eV none does, and only at 6.28 eV do they all. In between, the strongest absorption falls back to 0.00 per μm, at 6.00 eV.", "Up to 13 eV, the mean ε₂, smoothed, has peaks of 3.0 at 6.7 eV, 0.75 at 7.8 eV, 2.7 at 9.2 eV and 2.9 at 11.3 eV.", "A weaker band lies below the main absorption, and the onset at 1 per μm may be either's."]}, "run_times": {"this_property": ["HSE06 single point with band energies (16 atoms, 25 k-points, bands at 3 k-points, spin-polarised): 32 s on 16 vCPUs (AMD EPYC).", "r²SCAN+U single point with independent-particle optics, 2 runs (16 atoms, 256 k-points, spin-polarised): 24 s (1 k-point for the optics, 51 empty bands) and 5.3 min (76 empty bands) on 16 vCPUs (AMD EPYC).", "Together these used 1.7 vCPU-hours."]}}